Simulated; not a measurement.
{"formula": "CaNi2(PO4)2", "space_group": "R-3", "property": "lattice thermal conductivity", "of": {"temperature_K": 300}, "method": {"name": "harmonic phonons by finite displacements in r²SCAN+U", "program": "Our DFT code for the forces and phonopy 4.13 for the interpolation, with our own scripts for the force constants and sums", "known_error": "In our tests of r²SCAN, 11 of 136 crystals with a measured structure had an imaginary mode, and in 7 crystals whose lowest mode was at 20i to 73i cm⁻¹, VASP's lay within 9 cm⁻¹ of it."}, "notes": ["Wavevectors q are in the reciprocal axes of the conventional cell.", "The remaining notes are on the crystal's structure and ground state.", "In our tests on oxides of divalent Mn or Ni, the gap in r²SCAN with a U was mostly too narrow, by up to 1.8 eV.", "r²SCAN+U can choose the wrong magnetic order, or give one to a crystal that really has none."], "caution": "Some of these results are doubtful; see the notes after them.", "structure": {"cell": {"a": 4.758, "c": 21.163}, "sites": [["Ca", "3a", 0, 0, 0], ["Ni", "6c", 0, 0, 0.1711], ["P", "6c", 0, 0, 0.4179], ["O", "6c", 0, 0, 0.3469], ["O", "18f", 0.0155, 0.3664, 0.2245]], "relaxed_in": "r²SCAN+U (U = 2.4 eV on Ni)", "starting_structure": "a calculated one from the Open Quantum Materials Database"}, "values": {"conductivity_W_per_m_K": null}, "ground_state": {"method": "r²SCAN+U", "program": "our DFT code", "energy_above_hull_meV_per_atom": 42, "magnetic_order": "antiferromagnetic"}, "notes_on_the_results": {"notes": ["No conductivity was calculated, since the Boltzmann equation needs every phonon to be real.", "There are imaginary modes at 4 of the 4 wavevectors that were calculated. The lowest calculated mode is 51i cm⁻¹ at q = (0, 0, 3/2). It has 84% of its kinetic energy on Ca and 15% on O, and moves the atoms mostly perpendicular to c. Ca moves furthest. So the crystal would distort at 0 K, unless zero-point motion prevents it. Heat can make such a structure stable, which harmonic phonons can't show.", "The remaining notes are on the crystal's structure and ground state.", "Another structure of this formula, one from the Materials Project in space group C2/c, lies 29 meV per atom below the crystal.", "In rougher runs, whose k-points may differ, another magnetic order lies only 0.4 meV per Ni above the one that is given, and has a gap in r²SCAN+U that is about 0.3 eV narrower."]}, "run_times": {"this_property": ["Our DFT code, r²SCAN+U single point (13 atoms, 128 k-points, spin-polarised): 36 s on 4 vCPUs (Intel Xeon).", "Our DFT code, r²SCAN+U single point, 63 runs (spin-polarised): from 12 s (13 atoms, 128 k-points) to 56 s (26 atoms, 64 k-points) on 16 vCPUs, summing to 33 min.", "Our DFT code, PBEsol+U single point, 2 runs (13 atoms, spin-polarised): 11 s (81 k-points) and 33 s (320 k-points) on 4 vCPUs (Intel Xeon).", "Our DFT code, PBEsol+U relaxation (13 atoms, 81 k-points, spin-polarised, 6 steps): 24 s on 4 vCPUs (Intel Xeon).", "Our DFT code, PBEsol+U single point with band energies, 3 runs (13 atoms, 320 k-points, spin-polarised): from 12 s (bands at 69 k-points) to 19 s (bands at 60 k-points) on 16 vCPUs (Intel Xeon), summing to 45 s.", "Our DFT code, PBEsol+U DFPT permittivity and Born charges with their ground state (13 atoms, 81 k-points, further k-points of its own for the field's response, spin-polarised): 14 s on 16 vCPUs (AMD EPYC).", "phonopy, phonon spectrum and thermal properties from given force constants (13 atoms): 11 s on 4 vCPUs (AMD EPYC).", "phonopy, phonon density of states from given force constants (13 atoms): 6 s on 4 vCPUs (AMD EPYC).", "Together these used 9.3 vCPU-hours."]}}